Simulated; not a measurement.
{"formula": "LaAcInN3", "space_group": "P2_1/m", "property": "relaxed structure and formation energy", "method": {"name": "r²SCAN", "program": "dft", "known_error": "On compounds other than oxides and halides in our tests, it missed measured formation enthalpies by 0.06 eV per atom and volumes by 1.6% on average."}, "notes": ["The values with spin–orbit coupling rest on a further run, with no atom moved. All the others leave it out.", "The hull is built from a list of measured and predicted phases of these elements, in the same method. Most of those were relaxed by a learned potential and then loosely by DFT, which in a few left the potential's cell as it was.", "A label such as N1 counts that element's sites, in the structure's order.", "Our list of phases has no other structure of this formula, so none was compared.", "Actinium has no stable isotope, so this crystal is radioactive.", "The gap in r²SCAN is typically 20 to 30% too narrow, by our tests."], "structure": {"cell": {"a": 6.279, "b": 3.614, "c": 9.186, "beta": 96.15}, "sites": [["La", "2e", 0.2435, 0.25, 0.4537], ["In", "2e", 0.8153, 0.25, 0.8429], ["Ac", "2e", 0.6838, 0.25, 0.1819], ["N", "2e", 0.0343, 0.25, 0.6726], ["N", "2e", 0.2609, 0.25, 0.034], ["N", "2e", 0.5329, 0.25, 0.6603]], "relaxed_in": "r²SCAN", "before_relaxation": {"source": "a calculated one from the Alexandria database", "space_group": "P2_1/m", "cell": {"a": 6.293, "b": 3.63, "c": 9.213, "beta": 96.53}, "sites": [["La", "2e", 0.2429, 0.25, 0.4536], ["In", "2e", 0.8206, 0.25, 0.8452], ["Ac", "2e", 0.6802, 0.25, 0.1831], ["N", "2e", 0.0358, 0.25, 0.6709], ["N", "2e", 0.2602, 0.25, 0.03], ["N", "2e", 0.5332, 0.25, 0.6598]]}}, "values": {"formation_energy_eV_per_atom": -0.999, "energy_above_hull_meV_per_atom": 0, "cohesive_energy_eV_per_atom": 5.04, "band_gap_eV": 1.24, "gap_is_direct": false, "least_direct_gap_eV": 1.29, "density_g_per_cm3": 8.38, "volume_Å3_per_atom": 17.27, "magnetic_order": "none", "formation_energy_with_spin_orbit_eV_per_atom": -0.998, "band_gap_with_spin_orbit_eV": 1.25, "least_direct_gap_with_spin_orbit_eV": 1.29, "dimensions_of_bonding": 3, "is_polar": false, "nearest_neighbours_Å": {"In–N": 2.19, "La–N": 2.48, "Ac–N": 2.73}, "neighbours": {"La": "6 N at 2.48 to 2.69 Å, 2 In at 3.26 Å, 6 La (2 at 3.61, 2 at 3.71 and 2 at 3.73 Å) and 4 Ac (2 at 3.79, 1 at 3.92 and 1 at 4.09 Å) [LaN₆ trigonal prism]", "In": "4 N (1 at 2.19, 2 at 2.21 and 1 at 2.31 Å), 2 La at 3.26 Å, 5 Ac (1 at 3.31, 2 at 3.60 and 2 at 3.66 Å) and 2 In at 3.61 Å", "Ac": "7 N at 2.73 to 2.85 Å, 5 In (1 at 3.31, 2 at 3.60 and 2 at 3.66 Å), 2 Ac at 3.61 Å and 4 La (2 at 3.79, 1 at 3.92 and 1 at 4.09 Å)", "N1": "1 In at 2.19 Å, 3 La (1 at 2.52 and 2 at 2.69 Å) and 2 Ac at 2.77 Å", "N2": "2 In at 2.21 Å (110° apart) and 3 Ac (2 at 2.73 and 1 at 2.85 Å)", "N3": "1 In at 2.31 Å, 3 La (1 at 2.48 and 2 at 2.58 Å) and 2 Ac at 2.76 Å"}, "lowest_mixture_of_other_formulas": [{"formula": "AcN2", "space_group": "C2/c", "share_of_atoms": 0.5, "formation_energy_eV_per_atom": -0.937, "structure_is_from": "Alexandria"}, {"formula": "LaN", "space_group": "I4mm", "share_of_atoms": 0.333, "formation_energy_eV_per_atom": -1.531, "structure_is_from": "our own calculations"}, {"formula": "In", "share_of_atoms": 0.167}], "energy_above_that_mixture_meV_per_atom": -21}, "notes_on_the_results": {"notes": ["DFT reaches this structure both by itself and after a learned potential has taken the relaxation's first steps. No distortion of lower symmetry was looked for, except any that an order of spins or orbitals brings, so the crystal may be unstable against one.", "Through its 6 N, La shares edges with 6 La, 2 In and 4 Ac, and corners with 2 In and 4 Ac. Through its 4 N, In shares edges with 2 La and 3 Ac, and corners with 2 La, 2 In (In–N–In 110°) and 4 Ac. Through its 7 N, Ac shares faces with 2 Ac, edges with 4 La, 3 In and 2 Ac, and corners with 4 La and 4 In.", "The formation energy is relative to double hcp La, tetragonal In, fcc Ac and N₂ molecules.", "The LaN in the mixture lies 12 meV per atom below a measured form, which is in space group Fm-3m (COD 1537959).", "No moments survive from a start with parallel spins.", "The band gap is indirect, from the zone-boundary point k = (0, 0, 0.5) to a point near k = (0.05, 0, −0.1). At their nearest, the two edges' k-points lie 0.29 Å⁻¹ apart. The least direct gap lies at a point near k = (0.02, 0, −0.11). Here k is in the reciprocal axes of the conventional cell."]}, "run_times": {"relaxation_and_ground_state": ["The learned potential PET-MAD, first guess at the structure, which DFT may not use (12 atoms): 18 s on 4 vCPUs (AMD EPYC).", "r²SCAN single point, 4 runs (12 atoms): from 8 s (36 k-points) to 39 s (48 k-points, spin-polarised) on 4 vCPUs (Intel Xeon), summing to 1.9 min.", "r²SCAN relaxation (12 atoms, 96 k-points, 18 steps): 1.9 min on 16 vCPUs (Intel Xeon).", "r²SCAN relaxation (12 atoms, 36 k-points, 6 steps): 52 s on 4 vCPUs (Intel Xeon).", "r²SCAN single point with band energies (12 atoms, 48 k-points, bands at 114 k-points): 13 s on 16 vCPUs (Intel Xeon).", "r²SCAN single point with band energies, 2 runs (12 atoms, 48 k-points): 13 s (bands at 22 k-points) and 17 s (bands at 21 k-points) on 4 vCPUs (Intel Xeon).", "r²SCAN+SOC single point with band energies (12 atoms, 36 k-points, bands at 16 k-points): 44 s on 16 vCPUs (Intel Xeon).", "Together these used 61 vCPU-minutes."]}}